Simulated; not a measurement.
{"formula": "Ca3Au8Sn", "space_group": "R3m", "property": "plasma frequency and Fermi velocity", "method": {"name": "r²SCAN", "program": "The DFT code and BoltzTraP2 26.3.1", "known_error": "In our tests on 28 metals, its plasma frequencies missed the measured ones by 13% in the median and were mostly too high, most of all in the magnets Fe and FeSn, at 1.7 and 2.6 times the measured."}, "notes": ["BoltzTraP2 interpolated the bands from 1794 irreducible k-points. The sums over the Fermi surface are at 300 K, without spin–orbit coupling. The plasma frequency is Drude's, unscreened. All electrons are taken to have one mean free path λ, which isn't calculated. Correlations that make electrons heavier are left out."], "structure": {"cell": {"a": 5.593, "c": 27.901}, "sites": [["Ca", "3a", 0, 0, 0], ["Ca", "3a", 0, 0, 0.129], ["Ca", "3a", 0, 0, 0.5147], ["Au", "3a", 0, 0, 0.3188], ["Au", "3a", 0, 0, 0.8186], ["Au", "9b", 0.1652, 0.8348, 0.404], ["Au", "9b", 0.1683, 0.8317, 0.9001], ["Sn", "3a", 0, 0, 0.6366]], "relaxed_in": "r²SCAN", "starting_structure": "a calculated one from the Alexandria database"}, "values": {"plasma_frequency_eV": 3.04, "rms_fermi_velocity_1e5_m_per_s": 5.32, "resistivity_times_mean_free_path_1e-16_ohm_m2": 29.7, "lowest_plasma_frequency_eV": 2.93, "highest_plasma_frequency_eV": 3.25, "resistivity_times_mean_free_path_along_best_axis_1e-16_ohm_m2": 25.9, "resistivity_times_mean_free_path_along_worst_axis_1e-16_ohm_m2": 32.0}, "ground_state": {"method": "r²SCAN", "program": "dft", "energy_above_hull_meV_per_atom": 85, "magnetic_order": "none"}, "notes_on_the_results": {"notes": ["The plasma frequency is 2.93 eV in the ab plane and 3.25 along c, with a root mean square of 3.04. On their own k-mesh, these sums have 0.26 states per eV and atom at the Fermi level.", "The resistivity times λ is 32.0 × 10⁻¹⁶ Ω m² in the ab plane and 25.9 along c, with a harmonic mean of 29.7."]}, "run_times": {"this_property": ["r²SCAN single point with band energies (12 atoms, 196 k-points, bands at 42 k-points): 64 s on 4 vCPUs (Intel Xeon).", "r²SCAN single point with band energies, 9 runs (12 atoms, 196 k-points): from 26 s (bands at 98 k-points) to 60 s (bands at 320 k-points) on 16 vCPUs, summing to 6.0 min.", "BoltzTraP2, band interpolation and Boltzmann transport, 5 runs (12 atoms, 6 bands): from 2 s (42 irreducible k-points) to 18 s (1,794 irreducible k-points) on 4 vCPUs (Intel Xeon), summing to 34 s.", "Together these used 1.7 vCPU-hours."]}}